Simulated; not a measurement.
{"formula": "Mg5Zn2In", "space_group": "I4/mcm", "property": "plasma frequency and Fermi velocity", "method": {"name": "r²SCAN", "program": "The DFT code and BoltzTraP2 26.3.1", "known_error": "In our tests on 28 metals, its plasma frequencies missed the measured ones by 13% in the median and were mostly too high, most of all in the magnets Fe and FeSn, at 1.7 and 2.6 times the measured."}, "notes": ["BoltzTraP2 interpolated the bands from 2767 irreducible k-points. The sums over the Fermi surface are at 300 K, without spin–orbit coupling. The plasma frequency is Drude's, unscreened. All electrons are taken to have one mean free path λ, which isn't calculated. Correlations that make electrons heavier are left out."], "values": {"plasma_frequency_eV": 5.65, "rms_fermi_velocity_1e5_m_per_s": 8.17, "resistivity_times_mean_free_path_1e-16_ohm_m2": 13.5, "lowest_plasma_frequency_eV": 5.53, "highest_plasma_frequency_eV": 5.88, "resistivity_times_mean_free_path_along_best_axis_1e-16_ohm_m2": 13.2, "resistivity_times_mean_free_path_along_worst_axis_1e-16_ohm_m2": 13.7}, "structure": {"cell": {"a": 7.091, "c": 13.165}, "sites": [["Mg", "4c", 0, 0, 0], ["Mg", "16l", 0.1654, 0.6654, 0.1449], ["Zn", "8h", 0.3739, 0.8739, 0], ["In", "4a", 0, 0, 0.25]], "relaxed_in": "r²SCAN", "starting_structure": "a calculated one from the Alexandria database"}, "ground_state": {"method": "r²SCAN", "program": "dft", "energy_above_hull_meV_per_atom": 43, "magnetic_order": "none"}, "notes_on_the_results": {"notes": ["The plasma frequency is 5.53 eV in the ab plane and 5.88 along c, with a root mean square of 5.65. On their own k-mesh, these sums have 0.38 states per eV and atom at the Fermi level.", "The resistivity times λ is 13.7 × 10⁻¹⁶ Ω m² in the ab plane and 13.2 along c, with a harmonic mean of 13.5."]}, "run_times": {"this_property": ["r²SCAN single point with band energies, 12 runs (16 atoms, 147 k-points): from 8 s (bands at 30 k-points) to 64 s (bands at 1,383 k-points) on 16 vCPUs (AMD EPYC), summing to 7.0 min.", "BoltzTraP2, band interpolation and Boltzmann transport, 6 runs (16 atoms, 8 bands): from 8 s (30 irreducible k-points) to 68 s (2,767 irreducible k-points) on 4 vCPUs (AMD EPYC), summing to 2.1 min.", "Together these used 2.0 vCPU-hours."]}}